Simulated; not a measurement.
{"formula": "Y4Bi2PTe", "space_group": "P2/m", "property": "relaxed structure and formation energy", "method": {"name": "r²SCAN+rVV10", "program": "our DFT code"}, "notes": ["A learned potential took the relaxation's first steps, and DFT finished it. No distortion of lower symmetry was looked for, except any that an order of spins or orbitals brings, so the crystal may be unstable against one.", "The values with spin–orbit coupling rest on a further run, with no atom moved. All the others leave it out. In our tests on six compounds, our DFT code and VASP differed by 0.01 eV per atom on average in the coupling's effect on the formation energy.", "The hull is built from a list of measured and predicted phases of these elements, in the same method. Most of those were relaxed by a learned potential and then loosely by DFT, which in a few left the potential's cell as it was.", "In our tests the cohesive energies of 22 transition metals missed by 0.4 eV per atom on average, and a compound carries its elements' errors in proportion.", "Without spin–orbit coupling, which lowers free atoms of Tl, Pb, Bi and Po, the cohesive energy is too high.", "The states at the Fermi level are averaged over about 0.1 eV.", "A label such as Y1 counts that element's sites, in the structure's order.", "Our list of phases has no other structure of this formula, so none was compared."], "structure": {"cell": {"a": 7.489, "b": 4.291, "c": 7.47, "beta": 109.29}, "sites": [["Y", "2m", 0.2284, 0, 0.7301], ["Y", "2n", 0.2347, 0.5, 0.2608], ["Bi", "1a", 0, 0, 0], ["Bi", "1e", 0.5, 0.5, 0], ["P", "1f", 0, 0.5, 0.5], ["Te", "1g", 0.5, 0, 0.5]], "relaxed_in": "r²SCAN+rVV10", "before_relaxation": {"source": "a calculated one from the Alexandria database", "space_group": "P2/m", "cell": {"a": 7.523, "b": 4.31, "c": 7.525, "beta": 109.11}, "sites": [["Y", "2m", 0.2265, 0, 0.7271], ["Y", "2n", 0.235, 0.5, 0.2628], ["Bi", "1a", 0, 0, 0], ["Bi", "1e", 0.5, 0.5, 0], ["P", "1f", 0, 0.5, 0.5], ["Te", "1g", 0.5, 0, 0.5]]}}, "values": {"formation_energy_eV_per_atom": -1.415, "energy_above_hull_meV_per_atom": 74, "cohesive_energy_eV_per_atom": 4.98, "band_gap_eV": 0.0, "states_at_fermi_level_per_eV_per_atom": 0.27, "unenhanced_sommerfeld_coefficient_mJ_per_K2_per_mol_of_atoms": 0.63, "density_g_per_cm3": 6.83, "volume_Å3_per_atom": 28.32, "magnetic_order": "none", "formation_energy_with_spin_orbit_eV_per_atom": -1.405, "band_gap_with_spin_orbit_eV": 0.0, "states_at_fermi_level_with_spin_orbit_per_eV_per_atom": 0.28, "dimensions_of_bonding": 3, "is_polar": false, "nearest_neighbours_Å": {"Y–P": 2.89, "Y–Bi": 3.04, "Y–Te": 3.07}, "neighbours": {"Y1": "2 P at 2.92 Å, 3 Bi (1 at 3.04 and 2 at 3.18 Å) and 1 Te at 3.07 Å", "Y2": "1 P at 2.89 Å, 3 Bi (2 at 3.04 and 1 at 3.21 Å) and 2 Te at 3.07 Å", "Bi1": "6 Y at 3.04 Å [octahedron, angles 85 to 95°]", "Bi2": "6 Y (4 at 3.18 and 2 at 3.21 Å) [octahedron, angles 85 to 95°]", "P": "6 Y (2 at 2.89 and 4 at 2.92 Å) [PY₆ octahedron, angles 86 to 94°]", "Te": "6 Y at 3.07 Å [TeY₆ octahedron, angles 85 to 95°]"}, "shortest_distances_of_other_pairs_Å": {"Y–Y": 3.97}, "lowest_mixture_of_other_formulas": [{"formula": "YBi", "space_group": "Fm-3m", "share_of_atoms": 0.5, "formation_energy_eV_per_atom": -1.141, "structure_is_from": "the Materials Project"}, {"formula": "Y2PTe", "space_group": "P6_3/mmc", "share_of_atoms": 0.5, "formation_energy_eV_per_atom": -1.838, "structure_is_by_analogy": true}], "energy_above_that_mixture_meV_per_atom": 74}, "notes_on_the_results": {"notes": ["Through its 2 P and 1 Te, Y1 shares edges with 3 Y, and corners with 9 Y (Y–P/Te–Y 90 to 180°). Through its 1 P and 2 Te, Y2 shares edges with 3 Y, and corners with 9 Y (Y–P/Te–Y 89 to 180°). That count leaves out Bi.", "The formation energy is relative to hcp Y (ferromagnetic in r²SCAN+rVV10, unlike the real metal; the moments lower that metal by about 40 meV per Y atom), rhombohedral Bi, black P (measured enthalpies usually start from red P or else from white P, which lies higher) and trigonal Te.", "No lower state came from starting with parallel spins."], "on_the_method": {"known_error": "On compounds with a large volume per atom in our tests, it missed measured formation enthalpies by 0.06 eV per atom and volumes by 1.7% on average. Its competing phases and elements may have used any of our builds. Put on one zero, their energies agreed within 0.13 meV per atom in nine of ten, but about one magnetic run in fifty ended in another state."}}, "run_times": {"relaxation_and_ground_state": ["The learned potential PET-MAD, first guess at the structure, which DFT may not use (8 atoms): 14 s on 4 vCPUs (AMD EPYC).", "Our DFT code, r²SCAN+rVV10 single point, 2 runs (8 atoms): 15 s (128 k-points, light settings) and 37 s (48 k-points, spin-polarised) on 4 vCPUs (Intel Xeon).", "Our DFT code, r²SCAN+rVV10 single point, 3 runs (8 atoms): from 12 s to 16 s (both of those: 128 k-points, spin-polarised, light settings) on 16 vCPUs (Intel Xeon), summing to 42 s.", "Our DFT code, r²SCAN+rVV10 relaxation (8 atoms, 168 k-points, 5 steps): 12 s on 16 vCPUs (Intel Xeon).", "Our DFT code, r²SCAN+rVV10 single point with band energies (8 atoms, 224 k-points, bands at 311 k-points): 17 s on 16 vCPUs (Intel Xeon).", "Our DFT code, r²SCAN+rVV10 single point with density of states (8 atoms, 80 k-points, 640-point k-mesh for the density of states): 6 s on 16 vCPUs (AMD EPYC).", "Our DFT code, r²SCAN+rVV10+SOC single point with density of states (8 atoms, 80 k-points, 640-point k-mesh for the density of states): 46 s on 16 vCPUs (Intel Xeon).", "Together these used 37 vCPU-minutes."]}}